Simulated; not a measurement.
{"formula": "BaSn2S5", "space_group": "Pccn", "property": "the gap's shift by zero-point motion and by warming, and its slope", "method": {"name": "the gap with temperature, starting from the crystal as relaxed in r²SCAN+rVV10", "program": "VASP 6.6.1; our DFT code; the learned potential PET-OMAD; the learned potential PET-MAD", "settings": {"functional": "r2SCAN"}, "run_in": "r²SCAN", "by_quantity": ["band gap: r²SCAN+rVV10's gap plus its shift to 300 K, by r²SCAN's harmonic phonons, and in part a learned potential's expansion of a structure that it relaxed and DFT didn't", "slope of the gap with temperature, zero-point shift of the gap: r²SCAN's harmonic phonons, and in part a learned potential's expansion of a structure that it relaxed and DFT didn't"], "in_general": "Second-order perturbation theory (Allen, Heine and Cardona, non-adiabatic) shifts the ground state's band edges by PBEsol's or r²SCAN's harmonic phonons, corrected for long polar waves. Thermal expansion comes from a learned potential, which relaxes the crystal itself, and its effect from the ground state's method. Anharmonicity, spin–orbit coupling and excitons are omitted. PBE's zero-point shifts mostly lie within 25% of measured ones (Miglio and others, 2020), and slopes are usually too gentle. A run that names no functional takes r²SCAN where the tool allows that for the crystal, and otherwise PBEsol. In our tests on 15 crystals, r²SCAN's zero-point shifts were 40% over measured ones at the median. PBEsol's shifts are ABINIT's or Quantum ESPRESSO 7.5's, with our own pseudopotentials. r²SCAN's are VASP's, from displaced supercells. Our scripts join the sums and work out α, the expansion, supercells' force constants and, outside ABINIT, the longest waves."}, "structure": {"cell": {"a": 6.673, "b": 10.693, "c": 11.352}, "sites": [["Ba", "4c", 0.25, 0.25, 0.1979], ["Sn", "8e", 0.2463, 0.5597, 0.4716], ["S", "4d", 0.25, 0.75, 0.3438], ["S", "8e", 0.0499, 0.5287, 0.6505], ["S", "8e", 0.0708, 0.1357, 0.4364]], "relaxed_in": "r²SCAN+rVV10", "starting_structure": "a measured one from the Crystallography Open Database"}, "values": {"zero-point_shift_of_the_gap_with_r²SCAN's_phonons_in_meV": -185, "shift_of_the_gap_at_300_K_from_the_static_crystal's_with_r²SCAN's_phonons_in_meV": -377, "change_of_the_gap_with_temperature_near_300_K_with_r²SCAN's_phonons_in_meV/K": -0.953, "change_of_the_gap_with_temperature_near_300_K_at_a_fixed_lattice_with_r²SCAN's_phonons_in_meV/K": -0.951, "zero-point_shift_of_the_gap_at_a_fixed_lattice_with_r²SCAN's_phonons_in_meV": -177, "shift_of_the_gap_at_300_K_at_a_fixed_lattice_with_r²SCAN's_phonons_in_meV": -373, "band_gap_at_300_K_with_r²SCAN's_phonons_in_eV": 1.59, "Fröhlich_coupling_α_of_the_more_strongly_coupled_carrier_with_r²SCAN's_phonons": 2.4}, "notes_on_the_results": {"notes": ["The gap with temperature, by the non-adiabatic theory of Allen, Heine and Cardona in VASP, with r²SCAN's electrons and harmonic phonons in the ground state's own cell. Between the ground state's band edges this calculation has a gap of 2.02 eV.", "At a fixed lattice, zero-point motion moves the valence edge (at a point near k = (0, 0, 0.39)) by +89 meV and the conduction edge (at Γ) by −88, and so the gap by −177. At 300 K these are +181, −193 and −373 meV.", "For comparison, the long-range field of polar phonons alone would bind a hole by 73 meV (α = 2.4, with ⟨√m⟩² = 2 electron masses), and an electron by 33 meV (α = 1.1, with ⟨√m⟩² = 0.41 electron masses). That is Fröhlich's αħω, with ε∞ = 6.2, ε₀ = 12.2 and a mean polar phonon of 30 meV. The Born charges and ε∞ are by perturbation theory in our DFT code, with r²SCAN.", "The phonons' mean energy is 24 meV. The atoms' root mean square displacements along one axis at 0 and 300 K are, in pm: S 5.5 and 11.2; Sn 3.9 and 10.4; Ba 4.3 and 11.7.", "The thermal expansion is by the quasi-harmonic approximation to first order, in the learned potential PET-OMAD, on a structure that the potential relaxed and DFT didn't. Put on the ground state's own cell, it changes the volume by +0.43% at 0 K and +1.39% at 300 K, by which temperature it has changed a by +0.30%, b by +0.30% and c by +0.78%. In r²SCAN+rVV10 that moves the gap by −8 and −3 meV, with a slope of −0.003 meV/K near 300 K. A second learned potential, PET-MAD, gives its own expansion, likewise of a structure that it relaxed, by which the gap in r²SCAN+rVV10 moves by −9 and −1 meV, with a slope of +0.005 meV/K. Such potentials' expansions are typically 10 to 20% off measurement, and they often err on which axis expands more.", "In all, the gap lies −185 meV from the static crystal's at 0 K, and −377 meV at 300 K. Near 300 K it changes by −0.953 meV/K: −0.951 by vibrations and −0.003 by expansion. With r²SCAN+rVV10's static gap of 1.97 eV, that leaves 1.59 eV at 300 K.", "The phonons were calculated in one supercell, of 64 atoms and with one wave vector for its electrons, and interpolated to a mesh of 12×8×10, with a correction for longer polar waves. Halving that mesh moves the shifts at 0 and 300 K by 12 and 8 meV, and the slope by 0.02 meV/K. Another valley lies close to the valence edge, and may shift differently. The sum's broadening, of 20 meV, makes the polar phonons' part of the slope a tenth or two too steep."], "on_the_method": {"caveats": ["A second learned potential, PET-MAD, gives its own expansion, likewise of a structure that it relaxed, by which the gap in r²SCAN+rVV10 moves by −9 and −1 meV, with a slope of +0.005 meV/K. Such potentials' expansions are typically 10 to 20% off measurement, and they often err on which axis expands more."]}}, "run_times": {"this_calculation": ["Our DFT code, r²SCAN single point (32 atoms, 24 k-points): 16 s on 4 vCPUs (AMD EPYC).", "Our DFT code, r²SCAN DFPT permittivity and Born charges with their ground state (32 atoms, 24 k-points, further k-points of its own for the field's response): 65 s on 16 vCPUs (AMD EPYC).", "The learned potential PET-OMAD, relaxation, and quasi-harmonic phonons in supercells (32-atom unit cell): 3.0 min on 16 vCPUs (AMD EPYC).", "Our DFT code, r²SCAN+rVV10 single point, 7 runs (32 atoms, 54 k-points): 10 to 35 s each on 16 vCPUs, summing to 2.4 min.", "Our DFT code, r²SCAN+rVV10 single point with band energies, 10 runs (32 atoms, 12 k-points): from 11 s to 43 s (both of those: bands at 21 k-points) on 16 vCPUs, summing to 3.3 min.", "Our DFT code, r²SCAN+rVV10 single point with band energies (32 atoms, 12 k-points, bands at 1 k-point): 28 s on 4 vCPUs (Intel Xeon).", "The learned potential PET-MAD, relaxation, and quasi-harmonic phonons in supercells (32-atom unit cell): 3.5 min on 16 vCPUs (AMD EPYC)."]}}